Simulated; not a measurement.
{"formula": "IrPSe", "space_group": "P2_1/c", "property": "Bader charges", "method": {"name": "r²SCAN, with Bader's analysis of the density", "program": "our DFT code", "known_error": "In our tests on over 100 crystals, our DFT code's and VASP's mean charges of an element differed by 0.01 e in the median, and by about 0.3 e at most, in perchlorates, where our DFT code's match a calculation with all the electrons."}, "notes": ["A Bader charge is not an oxidation state: in a salt it's usually smaller, and in an alloy it also counts how the atoms share the space.", "Our own script averages the atoms' charges, and gives any maximum of the density on a bond between two like atoms of a non-metal or metalloid to those atoms.", "The values leave out spin–orbit coupling.", "The remaining notes are on the crystal's structure and ground state.", "The gap in r²SCAN is typically 20 to 30% too narrow, by our tests."], "caution": "The crystal's structure or ground state is in some doubt; see the notes after the results.", "structure": {"cell": {"a": 6.046, "b": 5.83, "c": 5.977, "beta": 102.89}, "sites": [["Ir", "4e", 0.2326, 0.0165, 0.2446], ["P", "4e", 0.1374, 0.1208, 0.8589], ["Se", "4e", 0.3442, 0.6187, 0.1601]], "relaxed_in": "r²SCAN", "starting_structure": "a calculated one from the Alexandria database"}, "values": {"mean_charges_e": {"Ir": 0.03, "P": 0.22, "Se": -0.26}, "mean_basin_volumes_Å3": {"Ir": 17.5, "P": 14.6, "Se": 19.3}}, "ground_state": {"method": "r²SCAN", "program": "our DFT code", "energy_above_hull_meV_per_atom": 27, "magnetic_order": "none"}, "notes_on_the_results": {"notes": ["The remaining notes are on the crystal's structure and ground state.", "The crystal lies 27 meV per atom above another structure of this formula, one from our own calculations in space group Pca2_1."]}, "run_times": {"this_property": ["Our DFT code, r²SCAN single point with Bader charges (12 atoms, 200 k-points): 56 s on 4 vCPUs (Intel Xeon)."]}}